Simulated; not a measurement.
{"formula": "V2OF7", "space_group": "Pc", "property": "refractive index and optical absorption", "method": {"name": "r²SCAN+U+rVV10 by independent particles, moved to HSE06's gap, without excitons, local fields, phonons or spin–orbit coupling", "program": "dft", "known_error": "We have no test on magnets, and in our tests on 54 other crystals with direct gaps over 1.2 eV, it missed the refractive index measured below the gap by 3% on average."}, "notes": ["The onsets share the error of HSE06's gap. In our tests on seven magnetic oxides of Ti or V, HSE06's gap was 0.9 to 2.2 eV wider than the measured one.", "Coordinates of k are in the reciprocal axes of the conventional cell.", "The remaining notes are on the crystal's structure and ground state.", "In our tests on five chlorides and bromides, the gap in r²SCAN with a U was up to 1.5 eV too narrow. We have tested no fluoride, whose gap may be several eV too narrow.", "r²SCAN+U+rVV10 can choose the wrong magnetic order, or give one to a crystal that really has none.", "A U can give moments to a compound with one d electron that really has none, as it does the metal SrVO₃, and VO₂, whose ions really pair."], "caution": "Some of these results are doubtful; see the notes after them.", "values": {"refractive_index_at_long_wavelengths": 1.83, "electronic_permittivity": 3.35, "refractive_index_at_589_nm": 1.88, "refractive_index_at_589_nm_by_polarisation": {"along b": 1.83, "at 30° from a": 1.85, "at 46° from c": 1.96}, "birefringence_at_long_wavelengths": 0.115, "birefringence_at_589_nm": 0.133, "abbe_number": 20, "onset_of_direct_absorption_at_1_per_μm_eV": 3.14, "onset_above_band_gap_eV": 0.03, "onset_of_direct_absorption_at_10_per_μm_eV": 3.81, "direct_absorption_at_589_nm_per_μm": 0, "efficiency_of_an_ideal_solar_cell_0.5_μm_thick_by_direct_absorption_percent": 2.9}, "structure": {"cell": {"a": 5.314, "b": 4.867, "c": 9.236, "beta": 105.73}, "sites": [["V", "2a", 0, 0.0574, 0], ["V", "2a", 0.3725, 0.5691, 0.2429], ["O", "2a", 0.2529, 0.086, 0.6118], ["F", "2a", -0.2243, -0.0207, 0.0968], ["F", "2a", 0.1577, 0.2484, 0.8625], ["F", "2a", 0.0589, 0.5898, 0.6032], ["F", "2a", 0.3893, 0.286, 0.3561], ["F", "2a", 0.5411, 0.4768, 1.117], ["F", "2a", 0.6638, 0.2646, 0.8633], ["F", "2a", 0.9055, 0.1966, 0.3666]], "relaxed_in": "r²SCAN+U+rVV10 (U = 1 eV on V)", "starting_structure": "a calculated one from the Alexandria database"}, "ground_state": {"method": "r²SCAN+U+rVV10", "program": "dft", "energy_above_hull_meV_per_atom": 26, "magnetic_order": "ferromagnetic", "kind_of_order_is_decided_in_this_method": false}, "notes_on_the_results": {"notes": ["Every transition is moved up by 1.70 eV, which makes the least direct gap 3.11 eV, as in HSE06. That is also its band gap.", "The transition across r²SCAN+U+rVV10's least direct gap, at the zone-boundary point k = (0.5, 0.5, 0), is forbidden or nearly so: its Kane energy 2|p|²/m is under 0.01 eV. No transition at that point up to 3.0 eV higher has a mean Kane energy of 1 eV.", "The polarisations' onsets lie close together: their spread, from where one reaches 1 per μm to where all do, is 0.04 eV.", "Sunlight (AM1.5G) offers 1.3 mA/cm² above the band gap of 3.11 eV, of which a film 500 nm thick on a mirror, with no reflection at its front, absorbs 1.1. With only the radiative loss of a perfect absorber with that gap, a film's efficiency would be 2.9%. That is as uncertain as the absorption near the edge.", "The shift exceeds the gap that it corrects, so the strength of the absorption near the edge is uncertain. Where that absorption is strong, the index is uncertain too, even at long wavelengths. In a magnet one shift for all transitions is crude, and those within an ion's own shell, which colour many such crystals, are missing.", "The remaining notes are on the crystal's structure and ground state.", "The crystal's relaxation moved far from the starting structure.", "The crystal's strongest bonds, judged by their lengths, formed chains before its relaxation, and now form a three-dimensional network.", "The magnetic order is undecided, since the lowest states are too close to rank with confidence.", "The gap depends on the order: in r²SCAN+U+rVV10 and on the same k-points, another state, with opposed spins and no net moment, has a gap that is 0.07 eV wider."]}, "run_times": {"this_property": ["HSE06 single point with band energies (20 atoms, 36 k-points, bands at 6 k-points, spin-polarised): 60 s on 16 vCPUs (AMD EPYC).", "r²SCAN+U+rVV10 single point with independent-particle optics (20 atoms, 168 k-points, 156 bands, k·p interpolation between the k-points, spin-polarised): 60 s on 16 vCPUs (AMD EPYC).", "r²SCAN+U+rVV10 single point with independent-particle optics (20 atoms, 168 k-points, 1 k-point for the optics, 46 empty bands, spin-polarised): 69 s on 16 vCPUs (AMD EPYC).", "Together these used 50 vCPU-minutes."]}}